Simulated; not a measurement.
{"formula": "Sc2SeBr2", "space_group": "R-3m", "property": "electric field gradients and quadrupole couplings", "method": {"name": "r²SCAN+rVV10", "program": "dft", "known_error": "In our tests on 74 crystals, 83 quadrupole couplings of various elements lay typically 10% from the measured ones, and within 25% four times in five, though small ones can be far off."}, "caution": "Some of these results are doubtful; see the notes after them.", "values": {"sites": null}, "structure": {"cell": {"a": 3.84, "c": 28.24}, "sites": [["Sc", "6c", 0, 0, 0.3844], ["Se", "3a", 0, 0, 0], ["Br", "6c", 0, 0, 0.2227]], "relaxed_in": "r²SCAN+rVV10", "starting_structure": "a calculated one from the Alexandria database"}, "ground_state": {"method": "r²SCAN+rVV10", "program": "dft", "energy_above_hull_meV_per_atom": 0, "magnetic_order": "none"}, "notes_on_the_results": {"notes": ["The gradients are for atoms at rest. Vzz is the tensor's principal value of largest size, in 10²¹ V/m², and η its asymmetry. C_Q is the size of eQVzz/h, for ⁷⁹Br, which has spin 3/2 and Q = +308.7 mb (Stone, IAEA, INDC(NDS)-0833, 2021). None is given as a value, since a gradient at Br didn't settle.", "The gradient at Br didn't settle, since its Vzz of about 0.00 changes by 0.05 on a coarser mesh of k-points.", "Vzz at other sites: Sc +0.03, Se −0.95.", "At another element's site that isn't called unsure, a coarser mesh of k-points may change the gradient by up to a quarter, or by 0.04 × 10²¹ V/m² where it is small."]}, "run_times": {"this_property": ["r²SCAN+rVV10 single point with electric field gradients, 2 runs (5 atoms): 11 s (2,000 k-points) and 12 s (3,969 k-points) on 16 vCPUs (Intel Xeon)."]}}